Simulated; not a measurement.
{"material": "AlN with In on 25% of the cation sites, with the dopants in quasi-random arrangement 3, stress-free", "series": ["AlN with 12 In on cation sites, in a cell of 48 formula units, stress-free: the dopants' arrangement changes", "AlN with 12 X on cation sites, in a cell of 48 formula units, with the dopants in quasi-random arrangement 3, stress-free: the element X changes", "AlN with n In on cation sites, in a cell of 48 formula units, with the dopants in quasi-random arrangement 3, stress-free: the number n changes"], "method": "Plane-wave PAW DFT in our DFT code, with static nuclei, in a neutral periodic cell of 48 formula units, Al36In12N48. Structures were searched with the learned potential PET-MAD, which also proposed the steps, and relaxed on r²SCAN+rVV10's forces at the k-point (¼, ¼, ¼). Values in r²SCAN, PBEsol and LDA are each relaxed again in that functional, on its own lattice, and HSE06's are single points on the r²SCAN+rVV10 structures. Energies, gaps and charges are taken on four k-points that include Γ, after a search for lower electronic states, which also tries spin in the main method, and in the others if the gap is narrow. A gap is between the last filled and the first empty level there, a defect's included. The smooth cutoff is centred at 570 eV, or 510 eV in HSE06. The cell's size and c/a are free, and it keeps its hexagonal shape. The cations are in one fixed quasi-random arrangement. Coordinations are Hoppe's effective ones, with their weighted bond lengths. The dopants' and vacancies' sites aren't searched again in the reversed state, so it can differ in energy. Uniform reversal is a climbing elastic band on which the columns of atoms along c are held in step. The atoms are otherwise free. A barrier is its top over the starting state. That top wasn't tested for a second unstable direction, so a lower way may lie beside it. The polarisation is half the charge that a reversal moves along c, by Berry phases. Those phases, and the images' and the reversed state's energies, are at (¼, ¼, ¼). The steepest slope is the field along c at which the band's own path would run downhill throughout. Nothing is relaxed in a field, so it only estimates the intrinsic coercive field. Real films switch by nuclei and moving walls, at lower fields. The free path holds no atoms, and its barrier depends on the cell's size. It was searched with PET-MAD, on which its way between the saddles rests. The other methods have only the saddle that is highest in the main one.", "known_errors": ["The checks against measurements give mean differences, for r²SCAN+rVV10 unless another method is named. Our marks were set beforehand. A value's is in brackets, and changes between compositions or stresses have to be within 50% of their size, with 80% going the right way.", "The polarisation, against the remanent one of AlScN, AlBN, AlYN, AlGdN, GaScN and ZnMgO films: 7% off on 15 values (mark 10%); the changes are 37% off; 6 of 6 go the right way. This met our marks.", "The steepest slope of a uniform reversal's energy against its polarisation, in stress-free cells, against alloy films' coercive fields: 4.0 times as large on 9 values (mark 50%). This missed our marks. In clamped AlScN it's 6 times. Films switch by nuclei and moving walls.", "That slope's relative changes, against those of coercive fields: the changes are 39% off; 12 of 14 go the right way. This met our marks.", "Barriers have no measured values. Other dopants weren't checked, nor the effects of vacancies.", "VASP's r²SCAN+rVV10 differs by 1% on 6 barriers (of 228 meV per formula unit on average).", "In undoped crystals, on 24 barriers (of 409 meV per formula unit on average), the differences from the RPA are 3% for r²SCAN+rVV10, 4% for r²SCAN, 8% for PBEsol, 4% for LDA and 2% for HSE06.", "The free path is searched twice, the second time harder, and the lower sound one is kept. ", "Our DFT code warns that the Berry phases' mesh is coarse, but 2×2×4 k-points changed 7 polarisations by 0.2% at most.", "Another quasi-random arrangement of the dopants changed 12 uniform barriers by 4% on average, and 19 meV per formula unit at most."], "starting_state": {"r²SCAN+rVV10": {"a_A": 3.209, "c_A": 5.164, "c_over_a": 1.609, "mean_u": 0.3802, "least_and_most_buckling_of_a_column_A": [0.44, 0.73], "volume_per_cation_site_A3": 23.03, "by_element": {"Al": {"coordination": 4.0, "bond_A": 1.907, "bader_charge_e": 2.49}, "In": {"coordination": 4.0, "bond_A": 2.114, "bader_charge_e": 1.55}, "N": {"coordination": 3.7, "bond_A": 1.936, "bader_charge_e": -2.26}}}, "gap_eV": {"r²SCAN+rVV10": 2.79, "HSE06": 3.57}}, "uniform_reversal": {"by the layered hexagonal structure": {"motion": "Each buckled layer flattens, and buckles the other way.", "barrier_meV_per_formula_unit": {"r²SCAN+rVV10": 315.1, "r²SCAN": 324.3, "PBEsol": 285.8, "LDA": 291.2, "HSE06": 317.6}, "polarisation_uC_per_cm2": {"r²SCAN+rVV10": 127.8, "r²SCAN": 127.4, "PBEsol": 127.4, "LDA": 129.7}, "steepest_slope_as_a_field_there_and_back_MV_per_cm": {"r²SCAN+rVV10": [35.3, 34.7], "r²SCAN": [36.1, 35.4], "PBEsol": [32.4, 31.8], "LDA": [33.4, 32.7]}, "reversed_state's_energy_meV_per_formula_unit": {"r²SCAN+rVV10": 1.7, "r²SCAN": 1.7, "PBEsol": 1.5, "LDA": 1.6}, "r²SCAN+rVV10": {"anions'_mean_travel_against_the_cations_A": 1.237, "effective_charge_of_an_anion_over_that_travel_e": -2.97, "images": {"charge_switched_uC_per_cm2": [0.0, 7.5, 18.0, 32.7, 54.4, 86.2, 126.9, 169.5, 201.0, 222.7, 237.6, 248.1, 255.6], "energy_meV_per_formula_unit": [0.0, 19.7, 70.7, 142.7, 225.4, 293.6, 315.5, 291.5, 224.4, 143.5, 71.8, 21.3, 1.7], "largest_force_left_eV_per_A": 0.03}}, "top": {"r²SCAN+rVV10": {"a_A": 3.392, "c_A": 4.411, "c_over_a": 1.3, "mean_u": 0.4992, "least_and_most_buckling_of_a_column_A": [0.0, 0.01], "volume_per_cation_site_A3": 21.98, "by_element": {"Al": {"coordination": 4.3, "bond_A": 1.953, "bader_charge_e": 2.51}, "In": {"coordination": 4.6, "bond_A": 2.15, "bader_charge_e": 1.64}, "N": {"coordination": 4.1, "bond_A": 1.986, "bader_charge_e": -2.29}}}, "gap_eV": {"r²SCAN+rVV10": 2.29, "HSE06": 3.04}}}}, "lowest_free_path_found": {"search": "PET-MAD relaxed 10 paths, towards 1 reversed state. The one that was kept, by its r²SCAN+rVV10 top, began as the route by the layered hexagonal structure, taken by single columns. It has 22 high summits in PET-MAD, of which r²SCAN+rVV10 refined 1.", "barrier_meV_per_formula_unit": {"r²SCAN+rVV10": 85.1, "r²SCAN": 80.0, "PBEsol": 83.1, "LDA": 87.5, "HSE06": 79.1}, "r²SCAN+rVV10": {"barrier_eV_per_cell": 4.08, "barrier_over_the_lowest_uniform_one": 0.27, "columns_at_the_top": {"under a fifth of the way": 10, "on their way": 1, "over four fifths of the way": 13}}, "top": {"r²SCAN+rVV10": {"a_A": 3.218, "c_A": 5.254, "c_over_a": 1.633, "mean_u": 0.5159, "least_and_most_buckling_of_a_column_A": [-0.76, 0.73], "volume_per_cation_site_A3": 23.55, "by_element": {"Al": {"coordination": 3.9, "bond_A": 1.9, "bader_charge_e": 2.5}, "In": {"coordination": 4.0, "bond_A": 2.117, "bader_charge_e": 1.56}, "N": {"coordination": 3.7, "bond_A": 1.93, "bader_charge_e": -2.26}}}, "gap_eV": {"r²SCAN+rVV10": 2.28, "HSE06": 3.05}}}, "changes": {"from": "AlN with In on 25% of the cation sites, stress-free", "the barrier to uniform reversal by the layered hexagonal structure, in meV per formula unit": {"r²SCAN+rVV10": -16.2, "r²SCAN": -16.2, "PBEsol": -14.5, "LDA": -14.9, "HSE06": -15.8, "methods_agree_on_the_sign": "yes"}, "the barrier on the lowest free path found, in meV per formula unit": {"r²SCAN+rVV10": -12.1, "r²SCAN": -13.6, "PBEsol": -10.6, "LDA": -11.0, "HSE06": -14.6, "methods_agree_on_the_sign": "yes"}, "the polarisation that reverses by the layered hexagonal structure, in μC/cm²": {"r²SCAN+rVV10": 0.1, "r²SCAN": 0.1, "PBEsol": 0.0, "LDA": 0.1, "methods_agree_on_the_sign": "too close to tell"}}, "r²SCAN+rVV10_structure_at_the_top_by_the_layered_hexagonal_structure": {"cell_A": [[10.176, 0.0, 0.0], [0.0, 11.751, 0.0], [0.0, 0.0, 8.821]], "fractional_positions": {"Al": "0.0008 0.0065 0.9571; 0.1642 0.2483 0.9611; 0.0033 0.1667 0.2205; 0.1685 0.4044 0.2216; 0.9974 0.0065 0.4835; 0.1644 0.2504 0.4784; 0.0019 0.1673 0.7191; 0.1657 0.4100 0.7185; 0.0055 0.4922 0.9543; 0.0048 0.4927 0.4855; 0.1640 0.7466 0.4835; 0.9996 0.6619 0.7202; 0.1653 0.9210 0.7204; 0.3327 0.0117 0.9619; 0.4959 0.2528 0.9573; 0.3332 0.1762 0.2142; 0.4936 0.4144 0.2278; 0.4984 0.2540 0.4820; 0.3322 0.1721 0.7238; 0.4975 0.4147 0.7132; 0.3266 0.4858 0.9569; 0.5038 0.9224 0.2208; 0.3275 0.4889 0.4838; 0.3289 0.6580 0.7178; 0.5003 0.9224 0.7195; 0.8404 0.2490 0.9565; 0.6716 0.0066 0.4787; 0.8383 0.2482 0.4829; 0.6672 0.1714 0.7162; 0.8358 0.4136 0.7157; 0.8368 0.7510 0.9616; 0.6671 0.6691 0.2209; 0.8348 0.9202 0.2204; 0.6649 0.4944 0.4786; 0.6698 0.6648 0.7194; 0.8367 0.9196 0.7204", "In": "0.1630 0.7529 0.9664; 0.9961 0.6611 0.2209; 0.1665 0.9295 0.2212; 0.3312 0.0092 0.4736; 0.4974 0.7506 0.9670; 0.3355 0.6529 0.2228; 0.4968 0.7484 0.4737; 0.6731 0.0046 0.9661; 0.6638 0.1689 0.2226; 0.8327 0.4163 0.2227; 0.6653 0.4935 0.9658; 0.8375 0.7544 0.4744", "N": "0.9851 0.0104 0.2196; 0.1652 0.2443 0.2156; 0.0044 0.1680 0.4779; 0.1638 0.4094 0.4783; 0.9992 0.0042 0.7202; 0.1655 0.2474 0.7230; 0.0005 0.1674 0.9611; 0.1651 0.4098 0.9610; 0.0174 0.4880 0.2203; 0.1692 0.7540 0.2371; 0.0112 0.6541 0.4882; 0.1510 0.9128 0.4867; 0.0033 0.4945 0.7184; 0.1662 0.7517 0.7132; 0.9870 0.6539 0.9529; 0.1673 0.9353 0.9549; 0.3511 0.0154 0.2078; 0.4884 0.2581 0.2204; 0.3315 0.1872 0.4740; 0.4987 0.4156 0.4789; 0.3331 0.0065 0.7269; 0.4986 0.2502 0.7177; 0.3324 0.1737 0.9630; 0.4845 0.4093 0.9617; 0.3291 0.4771 0.2252; 0.5103 0.7590 0.2203; 0.3176 0.6520 0.4873; 0.5129 0.9273 0.4778; 0.3300 0.4907 0.7144; 0.4994 0.7498 0.7195; 0.3287 0.6442 0.9528; 0.4873 0.9285 0.9618; 0.6695 0.9890 0.2306; 0.8475 0.2421 0.2239; 0.6661 0.1724 0.4848; 0.8351 0.4140 0.4848; 0.6700 0.0031 0.7134; 0.8372 0.2478 0.7140; 0.6679 0.1872 0.9531; 0.8492 0.4073 0.9526; 0.6483 0.5059 0.2323; 0.8218 0.7590 0.2086; 0.6705 0.6521 0.4739; 0.8356 0.9338 0.4771; 0.6657 0.4968 0.7108; 0.8340 0.7525 0.7269; 0.6808 0.6704 0.9654; 0.8524 0.9120 0.9629"}}, "run_times": ["one route's r²SCAN+rVV10 relaxations and elastic bands in our DFT code, with starts and steps from PET-MAD (96 atoms): 1,191 s on 8 vCPUs (Intel Xeon).", "a search for paths with PET-MAD, and its r²SCAN+rVV10 saddles in our DFT code, 2 runs (96 atoms): 2,411 to 9,001 s each on 16 vCPUs (AMD EPYC, Intel Xeon).", "r²SCAN+rVV10 single points in our DFT code, with a search for lower electronic states and Bader charges (96 atoms): 782 s on 8 vCPUs (Intel Xeon).", "the phases, bands and saddle relaxed again in r²SCAN, in our DFT code, with steps from PET-MAD (96 atoms): 986 s on 8 vCPUs (Intel Xeon).", "r²SCAN single points in our DFT code, with a search for lower electronic states (96 atoms): 133 s on 8 vCPUs (Intel Xeon).", "the phases, bands and saddle relaxed again in PBEsol, in our DFT code, with steps from PET-MAD (96 atoms): 668 s on 8 vCPUs (Intel Xeon).", "PBEsol single points in our DFT code, with a search for lower electronic states (96 atoms): 177 s on 8 vCPUs (Intel Xeon).", "the phases, bands and saddle relaxed again in LDA, in our DFT code, with steps from PET-MAD (96 atoms): 387 s on 8 vCPUs (Intel Xeon).", "LDA single points in our DFT code, with a search for lower electronic states (96 atoms): 119 s on 8 vCPUs (Intel Xeon).", "HSE06 single points in our DFT code, with a search for lower electronic states (96 atoms): 1,262 s on 16 vCPUs (Intel Xeon).", "r²SCAN+rVV10 single points in our DFT code, with a search for lower electronic states and Berry phases (96 atoms): 244 s on 8 vCPUs (Intel Xeon).", "r²SCAN single points in our DFT code, with a search for lower electronic states and Berry phases (96 atoms): 112 s on 8 vCPUs (AMD EPYC).", "PBEsol single points in our DFT code, with a search for lower electronic states and Berry phases (96 atoms): 159 s on 8 vCPUs (Intel Xeon).", "LDA single points in our DFT code, with a search for lower electronic states and Berry phases (96 atoms): 194 s on 8 vCPUs (Intel Xeon)."]}